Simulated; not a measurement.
{"formula": "V5Mn4Ga", "space_group": "P4/mmm", "property": "magnetic moments under pressure", "method": {"name": "r²SCAN, from cells of slightly less and more volume with the shape and atoms relaxed, at 0 K", "program": "dft", "known_error": "In our tests of r²SCAN on three strongly magnetic metals, the net moment's fall with pressure was within 12% of the measured one in two of them, but three times too small in YFe₂, and in 29 crystals whose d ln m/d ln V was 1 or more, another meta-GGA found no magnetic order in half, and typically differed by a factor of two in the rest."}, "notes": ["r²SCAN can give V, Cr or Mn moments that are too large, or that the real metal lacks, and may then make it far too soft. In one test, on ten metals in which a third or more of the atoms were of those elements and had at least 1 μB, three bulk moduli were 24 to 43% below the measured ones, and the rest within 18%.", "The remaining notes are on the crystal's structure and ground state.", "r²SCAN can give a metal moments that are too large, or that the real one lacks, and can choose the wrong order.", "r²SCAN's large moments on V made several metals' volumes over 5% too large in our tests."], "caution": "The crystal's structure or ground state is in some doubt; see the notes after the results.", "values": {"log_moment_slope_with_log_volume": 1.68, "hydrostatic_bulk_modulus_GPa": 96.1}, "structure": {"cell": {"a": 3.019, "c": 14.972}, "sites": [["V", "1a", 0, 0, 0], ["V", "2g", 0, 0, 0.1973], ["V", "2g", 0, 0, 0.393], ["Mn", "2h", 0.5, 0.5, 0.0994], ["Mn", "2h", 0.5, 0.5, 0.2989], ["Ga", "1d", 0.5, 0.5, 0.5]], "relaxed_in": "r²SCAN", "starting_structure": "a calculated one from the Alexandria database"}, "ground_state": {"method": "r²SCAN", "program": "dft", "energy_above_hull_meV_per_atom": 48, "magnetic_order": "antiferromagnetic", "kind_of_order_is_decided_in_this_method": false}, "notes_on_the_results": {"notes": ["With 2% less and more volume (steps of 0.02 in ln V), and the shape and atoms relaxed, in the same magnetic order, the pressure changes by +2.00 and −1.84 GPa, which is a bulk modulus of 96.1 GPa. Each 1% of volume changes a by 0.35% and c by 0.29%.", "The integral of the spin density's size, which is 2.39 μB per atom, changes by −3.45% when squeezed and by +3.26% when stretched, so d ln m/d ln V is 1.68.", "The remaining notes are on the crystal's structure and ground state.", "The magnetic order is undecided, since the lowest states are too close to rank with confidence."]}, "run_times": {"this_property": ["r²SCAN relaxation in a fixed cell, 7 runs (20 atoms, 324 k-points, spin-polarised): from 38 s (2 steps) to 86 s (3 steps) on 16 vCPUs (Intel Xeon), summing to 6.7 min."]}}